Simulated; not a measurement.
{"formula": "MgAu2Sn", "space_group": "Cmcm", "property": "Mössbauer parameters", "of": {"nucleus": "197Au"}, "method": {"name": "r²SCAN", "program": "dft", "known_error": "Those of linear gold(I) were 11 to 38% too small, and those of square-planar gold(III) up to 1.9 mm/s off, most of all where the measured one is near zero."}, "notes": ["Spin–orbit coupling is left out, which can move the gradients at and beside Au and Sn. In our tests it moved some heavy elements' by next to nothing, and Bi's in Bi₂Se₃ by over half.", "The line was fitted to shifts from −1.47 to +2.45 mm/s, so one outside that range may be further off."], "caution": "Some of these results are doubtful; see the notes after them.", "values": {"sites": {"Au1": {"isomer_shift_mm_per_s": null, "quadrupole_splitting_mm_per_s": 0.87, "Vzz_1e21_V_per_m2": 7.83, "asymmetry": 0.56, "Vzz_axis": "along a"}, "Au2": {"isomer_shift_mm_per_s": null, "quadrupole_splitting_mm_per_s": 0.84, "Vzz_1e21_V_per_m2": 7.35, "asymmetry": 0.68, "Vzz_axis": "along a"}}}, "structure": {"cell": {"a": 3.749, "b": 19.104, "c": 4.411}, "sites": [["Mg", "4c", 0, 0.0574, 0.25], ["Au", "4c", 0, 0.4462, 0.25], ["Au", "4c", 0, 0.6672, 0.25], ["Sn", "4c", 0, 0.8165, 0.25]], "relaxed_in": "r²SCAN", "starting_structure": "a calculated one from the Alexandria database"}, "ground_state": {"method": "r²SCAN", "program": "dft", "energy_above_hull_meV_per_atom": 66, "magnetic_order": "none"}, "notes_on_the_results": {"notes": ["The parameters are for atoms at rest. Velocities are for the γ ray of 77.3 keV. The splitting has the sign of eQVzz, for the ground level's tabulated quadrupole moment Q of +547 mb (Stone, IAEA, INDC(NDS)-0833, 2021). A site's number counts its element's sites in the structure's order.", "At Au1 the isomer shift comes out as +3.40 mm/s.", "At Au2 the isomer shift comes out as +3.89 mm/s.", "At Au2, a coarser mesh of k-points changes the quadrupole splitting by 0.05 mm/s.", "By Löwdin's projections in the DFT code, Au1's d orbitals hold 9.78 electrons, and dxy + dx²−y² − (dxz + dyz)/2 − dz² is 0.00, with z along the axis of Vzz; Au2's d orbitals hold 9.69 electrons, and dxy + dx²−y² − (dxz + dyz)/2 − dz² is −0.01, with z along the axis of Vzz. These counts move charge from anions to cations, so they compare only between sites with like neighbours, and to about 0.03 electron. A positive imbalance makes Vzz more positive, but uneven p orbitals, which aren't counted, often outweigh it.", "The isomer shift is against a source in Pt, from the density at the nucleus by a straight line that is fitted to the measured shifts of 12 sites. It misses those by nearly a fifth of their range, so the shift isn't given as a value.", "The remaining notes are on the crystal's structure and ground state.", "Learned potentials relaxed some other structures of this formula and put them higher, and DFT didn't calculate them, so one may still be lower."]}, "run_times": {"this_property": ["r²SCAN single point with electric field gradients (8 atoms, 2,340 k-points): 2.4 min on 4 vCPUs (Intel Xeon).", "r²SCAN single point with electric field gradients on a coarser k-mesh as a check (8 atoms, 1,296 k-points): 36 s on 4 vCPUs (Intel Xeon).", "r²SCAN single point (8 atoms, 560 k-points): 29 s on 4 vCPUs (AMD EPYC).", "Together these used 14 vCPU-minutes."]}}